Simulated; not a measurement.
{"series": "HfO2 with 2n Al on cation sites and n anion vacancies, in a cell of 32 formula units, with the dopants in quasi-random arrangement 2, stress-free", "what_changes": "the number n", "about": "These values are gathered from the members' own records, and the series may have further members that aren't given here. A pair of members is compared in the methods that have both. The methods disagree on it if two put it in opposite orders, each by more than any stated margin, and it's otherwise too close to tell if one is within that margin. Signs are counted likewise. A percentage is null where the mean size is within the margin. Agreement between methods doesn't show that they're right.", "quantities": [{"quantity": "the monoclinic (P2₁/c) phase's energy over the polar phase's, in meV per formula unit", "methods_and_checks": ["DFT, from structures that the learned potential PET-MAD proposed. Each semilocal functional has its own relaxations, and any other method is a single point on those of r²SCAN+rVV10. The nearest checks against measurements follow, for r²SCAN+rVV10. The tetragonal phase's energy over the monoclinic's at 0 K, against the heats of that change in hot HfO2 and ZrO2: 28% too high on 2 values (mark 30%); the change is 98% off. This missed our marks. Whether the dopants with which one lab found a high remanent polarisation (Y, La, Sr, Ba, Nd, Sm and Er) favour polar over monoclinic HfO2, at 6.25%, more than those with a low one (Al, Ga, In, Mg, Co and Ni): 42 of 42 pairs go the right way. This met our marks. The order within either group wasn't tested. Which way HfO2's phases move with more Y, Sr, Ba, Mg or Ce, against experiment: 5 of 6 go the right way. This met our marks. The wrong one is Mg's."], "members": [{"member": "n = 0 (Hf32O64)", "r²SCAN+rVV10": -44.2, "r²SCAN": -61.7, "PBEsol": -60.8, "LDA": -49.6, "HSE06": -69.3, "RPA@r²SCAN": -45.1}, {"member": "n = 1 (Hf30Al2O63)", "r²SCAN+rVV10": -42.0, "r²SCAN": -56.4, "PBEsol": -57.1, "LDA": -48.0, "HSE06": -63.6}, {"member": "n = 2 (Hf28Al4O62)", "r²SCAN": -52.9, "PBEsol": -54.9, "LDA": -47.3, "HSE06": -59.5}]}, {"quantity": "the tetragonal (P4₂/nmc) phase's energy over the polar phase's, in meV per formula unit", "methods_and_checks": ["DFT, from structures that the learned potential PET-MAD proposed. Each semilocal functional has its own relaxations, and any other method is a single point on those of r²SCAN+rVV10. The nearest checks against measurements follow, for r²SCAN+rVV10. The tetragonal phase's energy over the monoclinic's at 0 K, against the heats of that change in hot HfO2 and ZrO2: 28% too high on 2 values (mark 30%); the change is 98% off. This missed our marks. Whether the dopants with which one lab found a high remanent polarisation (Y, La, Sr, Ba, Nd, Sm and Er) favour polar over monoclinic HfO2, at 6.25%, more than those with a low one (Al, Ga, In, Mg, Co and Ni): 42 of 42 pairs go the right way. This met our marks. The order within either group wasn't tested. Which way HfO2's phases move with more Y, Sr, Ba, Mg or Ce, against experiment: 5 of 6 go the right way. This met our marks. The wrong one is Mg's."], "members": [{"member": "n = 0 (Hf32O64)", "r²SCAN+rVV10": 81.3, "r²SCAN": 82.7, "PBEsol": 75.3, "LDA": 68.3, "HSE06": 77.2, "RPA@r²SCAN": 74.4}, {"member": "n = 1 (Hf30Al2O63)", "note": "Its own record lists a doubt. The cell that is listed as tetragonal is so only on average. It has distorted with the cell's own period, and only 50% of the Hf and Zr that could have eight bonds keep them. An undistorted tetragonal phase would lie higher.", "r²SCAN+rVV10": 19.2, "r²SCAN": 16.5, "PBEsol": 15.5, "LDA": 14.2, "HSE06": 11.4}, {"member": "n = 2 (Hf28Al4O62)", "note": "Its own record lists a doubt. The cell that is listed as tetragonal is so only on average. It has distorted with the cell's own period, and only 43% of the Hf and Zr that could have eight bonds keep them. An undistorted tetragonal phase would lie higher.", "r²SCAN": -27.3, "PBEsol": -25.3, "LDA": -26.6, "HSE06": -31.5}]}, {"quantity": "the polar phase's gap, in eV", "methods_and_checks": ["DFT, from structures that the learned potential PET-MAD proposed. Each semilocal functional has its own relaxations, and any other method is a single point on those of r²SCAN+rVV10. The gap counts a defect's level. The nearest checks against measurements follow. The HSE06 gap, against a film of Hf0.5Zr0.5O2: 6% too high on 1 value (mark 10%). This met our marks."], "members": [{"member": "n = 0 (Hf32O64)", "r²SCAN+rVV10": 4.98, "r²SCAN": 4.98, "PBEsol": 4.38, "LDA": 4.37, "HSE06": 6.14, "G₀W₀@r²SCAN": 6.47}, {"member": "n = 1 (Hf30Al2O63)", "r²SCAN+rVV10": 4.5, "r²SCAN": 4.61, "PBEsol": 4.0, "LDA": 3.95, "HSE06": 5.68}, {"member": "n = 2 (Hf28Al4O62)", "r²SCAN+rVV10": 4.41, "r²SCAN": 4.5, "PBEsol": 3.93, "LDA": 3.87, "HSE06": 5.58}], "agreement": {"margin": 0.03, "all methods": {"on_each_member's_sign": {"agree": 3, "disagree": 0}, "on_each_pair's_order": {"agree": 3, "disagree": 0}}, "r²SCAN against r²SCAN+rVV10": {"on_each_member's_sign": {"agree": 3, "disagree": 0}, "on_each_pair's_order": {"agree": 3, "disagree": 0}, "mean_difference": 0.0667, "mean_absolute_difference_as_percent_of_the_mean_size": 1.4, "mean_absolute_difference_in_changes_between_members_as_percent_of_their_mean_size": 19.3}, "PBEsol against r²SCAN+rVV10": {"on_each_member's_sign": {"agree": 3, "disagree": 0}, "on_each_pair's_order": {"agree": 3, "disagree": 0}, "mean_difference": -0.527, "mean_absolute_difference_as_percent_of_the_mean_size": 11.4, "mean_absolute_difference_in_changes_between_members_as_percent_of_their_mean_size": 21.1}, "LDA against r²SCAN+rVV10": {"on_each_member's_sign": {"agree": 3, "disagree": 0}, "on_each_pair's_order": {"agree": 3, "disagree": 0}, "mean_difference": -0.567, "mean_absolute_difference_as_percent_of_the_mean_size": 12.2, "mean_absolute_difference_in_changes_between_members_as_percent_of_their_mean_size": 12.3}, "HSE06 against r²SCAN+rVV10": {"on_each_member's_sign": {"agree": 3, "disagree": 0}, "on_each_pair's_order": {"agree": 3, "disagree": 0}, "mean_difference": 1.17, "mean_absolute_difference_as_percent_of_the_mean_size": 25.3, "mean_absolute_difference_in_changes_between_members_as_percent_of_their_mean_size": 3.5}}}, {"quantity": "the barrier to uniform reversal by the tetragonal structure, in meV per formula unit", "methods_and_checks": ["DFT, from structures that the learned potential PET-MAD proposed. Each semilocal functional has its own relaxations, and any other method is a single point on those of r²SCAN+rVV10. A barrier is its top over the starting state, so it leaves out the larger climb from any lower structure on the way. Barriers have no measured values. The nearest checks against measurements follow, for r²SCAN+rVV10. The steepest slope of a uniform reversal's energy against its polarisation, on the route where it's least, against the coercive fields along c of (111) HfO2 films with Ce, Y or Zr: 7.7 times as large on 5 values (mark 50%). This missed our marks. Films switch by nuclei and moving walls."], "members": [{"member": "n = 0 (Hf32O64)", "r²SCAN+rVV10": 85.6, "r²SCAN": 84.6, "PBEsol": 79.8, "LDA": 78.9, "HSE06": 80.2, "RPA@r²SCAN": 83.9}, {"member": "n = 1 (Hf30Al2O63)", "r²SCAN+rVV10": 58.9, "r²SCAN": 55.8, "PBEsol": 53.9, "LDA": 55.1, "HSE06": 53.3}, {"member": "n = 2 (Hf28Al4O62)", "note": "No value, as the reversed state relaxed to a structure nearer to the tetragonal phase."}], "agreement": {"margin": 2.0, "all methods": {"on_each_member's_sign": {"agree": 2, "disagree": 0}, "on_each_pair's_order": {"agree": 1, "disagree": 0}}, "r²SCAN against r²SCAN+rVV10": {"on_each_member's_sign": {"agree": 2, "disagree": 0}, "on_each_pair's_order": {"agree": 1, "disagree": 0}, "mean_difference": -2.05, "mean_absolute_difference_as_percent_of_the_mean_size": 2.8, "mean_absolute_difference_in_changes_between_members_as_percent_of_their_mean_size": 7.9}, "PBEsol against r²SCAN+rVV10": {"on_each_member's_sign": {"agree": 2, "disagree": 0}, "on_each_pair's_order": {"agree": 1, "disagree": 0}, "mean_difference": -5.4, "mean_absolute_difference_as_percent_of_the_mean_size": 7.5, "mean_absolute_difference_in_changes_between_members_as_percent_of_their_mean_size": 3.0}, "LDA against r²SCAN+rVV10": {"on_each_member's_sign": {"agree": 2, "disagree": 0}, "on_each_pair's_order": {"agree": 1, "disagree": 0}, "mean_difference": -5.25, "mean_absolute_difference_as_percent_of_the_mean_size": 7.3, "mean_absolute_difference_in_changes_between_members_as_percent_of_their_mean_size": 10.9}, "HSE06 against r²SCAN+rVV10": {"on_each_member's_sign": {"agree": 2, "disagree": 0}, "on_each_pair's_order": {"agree": 1, "disagree": 0}, "mean_difference": -5.5, "mean_absolute_difference_as_percent_of_the_mean_size": 7.6, "mean_absolute_difference_in_changes_between_members_as_percent_of_their_mean_size": 0.7}}}, {"quantity": "the barrier to uniform reversal across the cation planes, in meV per formula unit", "methods_and_checks": ["DFT, from structures that the learned potential PET-MAD proposed. Each semilocal functional has its own relaxations, and any other method is a single point on those of r²SCAN+rVV10. A barrier is its top over the starting state, so it leaves out the larger climb from any lower structure on the way. Barriers have no measured values. The nearest checks against measurements follow, for r²SCAN+rVV10. The steepest slope of a uniform reversal's energy against its polarisation, on the route where it's least, against the coercive fields along c of (111) HfO2 films with Ce, Y or Zr: 7.7 times as large on 5 values (mark 50%). This missed our marks. Films switch by nuclei and moving walls."], "members": [{"member": "n = 0 (Hf32O64)", "r²SCAN+rVV10": 167.7, "r²SCAN": 182.0, "PBEsol": 170.5, "LDA": 166.2, "HSE06": 200.1, "RPA@r²SCAN": 180.2}, {"member": "n = 1 (Hf30Al2O63)", "r²SCAN+rVV10": 162.8, "r²SCAN": 182.1, "PBEsol": 162.7, "LDA": 152.8, "HSE06": 199.6}, {"member": "n = 2 (Hf28Al4O62)", "r²SCAN+rVV10": 168.8, "r²SCAN": 181.4, "PBEsol": 164.8, "LDA": 159.1, "HSE06": 195.0}], "agreement": {"margin": 2.0, "all methods": {"on_each_member's_sign": {"agree": 3, "disagree": 0}, "on_each_pair's_order": {"agree": 0, "disagree": 1, "too_close_to_tell": 2}}, "r²SCAN against r²SCAN+rVV10": {"on_each_member's_sign": {"agree": 3, "disagree": 0}, "on_each_pair's_order": {"agree": 0, "disagree": 0, "too_close_to_tell": 3}, "mean_difference": 15.4, "mean_absolute_difference_as_percent_of_the_mean_size": 9.3, "mean_absolute_difference_in_changes_between_members_as_percent_of_their_mean_size": 111.7}, "PBEsol against r²SCAN+rVV10": {"on_each_member's_sign": {"agree": 3, "disagree": 0}, "on_each_pair's_order": {"agree": 2, "disagree": 0, "too_close_to_tell": 1}, "mean_difference": -0.433, "mean_absolute_difference_as_percent_of_the_mean_size": 1.4, "mean_absolute_difference_in_changes_between_members_as_percent_of_their_mean_size": 113.3}, "LDA against r²SCAN+rVV10": {"on_each_member's_sign": {"agree": 3, "disagree": 0}, "on_each_pair's_order": {"agree": 2, "disagree": 0, "too_close_to_tell": 1}, "mean_difference": -7.07, "mean_absolute_difference_as_percent_of_the_mean_size": 4.2, "mean_absolute_difference_in_changes_between_members_as_percent_of_their_mean_size": 141.7}, "HSE06 against r²SCAN+rVV10": {"on_each_member's_sign": {"agree": 3, "disagree": 0}, "on_each_pair's_order": {"agree": 0, "disagree": 1, "too_close_to_tell": 2}, "mean_difference": 31.8, "mean_absolute_difference_as_percent_of_the_mean_size": 19.1, "mean_absolute_difference_in_changes_between_members_as_percent_of_their_mean_size": 176.7}}}, {"quantity": "the barrier on the lowest free path found, in meV per formula unit", "methods_and_checks": ["DFT, from structures that the learned potential PET-MAD proposed. Each semilocal functional has its own relaxations, and any other method is a single point on those of r²SCAN+rVV10. A barrier is its top over the starting state, so it leaves out the larger climb from any lower structure on the way. On a free path the rows of atoms needn't reverse in step, so its barrier depends on the cell's size. The main method is r²SCAN+rVV10. The other methods have only the saddle that is highest in the main one. Barriers have no measured values. The nearest checks against measurements follow, for r²SCAN+rVV10. The steepest slope of a uniform reversal's energy against its polarisation, on the route where it's least, against the coercive fields along c of (111) HfO2 films with Ce, Y or Zr: 7.7 times as large on 5 values (mark 50%). This missed our marks. Films switch by nuclei and moving walls."], "members": [{"member": "n = 0 (Hf32O64)", "r²SCAN+rVV10": 60.9, "r²SCAN": 65.4, "PBEsol": 60.0, "LDA": 59.7}, {"member": "n = 1 (Hf30Al2O63)", "r²SCAN+rVV10": 39.3, "r²SCAN": 34.8, "PBEsol": 36.4, "LDA": 37.9}, {"member": "n = 2 (Hf28Al4O62)", "note": "Not every route had a reversed state to search towards.", "r²SCAN+rVV10": 86.9, "r²SCAN": 86.4, "PBEsol": 82.7, "LDA": 86.7, "HSE06": 88.8}]}, {"quantity": "the polarisation that reverses by the tetragonal structure, in μC/cm²", "methods_and_checks": ["DFT, from structures that the learned potential PET-MAD proposed. Each semilocal functional has its own relaxations, and any other method is a single point on those of r²SCAN+rVV10. The nearest checks against measurements follow, for r²SCAN+rVV10. The polarisation by the tetragonal route, against spontaneous ones inferred from Y-doped HfO2 films: 12% off on 3 values (mark 20%). This met our marks. That polarisation, against √3 times the remanent one of (111) HfO2 films with Ce, Y or Zr: 2.1 times as large on 5 values (mark 20%); the changes are 46% off; 2 of 2 go the right way. This missed our marks. A remanent value counts only the part of a film that is polar and switches."], "members": [{"member": "n = 0 (Hf32O64)", "r²SCAN+rVV10": 53.9, "r²SCAN": 52.2, "PBEsol": 54.4, "LDA": 56.9}, {"member": "n = 1 (Hf30Al2O63)", "r²SCAN+rVV10": 46.7, "r²SCAN": 43.6, "PBEsol": 47.1, "LDA": 50.3}, {"member": "n = 2 (Hf28Al4O62)", "note": "No value, as the reversed state relaxed to a structure nearer to the tetragonal phase."}], "agreement": {"margin": 0.3, "all methods": {"on_each_member's_sign": {"agree": 2, "disagree": 0}, "on_each_pair's_order": {"agree": 1, "disagree": 0}}, "r²SCAN against r²SCAN+rVV10": {"on_each_member's_sign": {"agree": 2, "disagree": 0}, "on_each_pair's_order": {"agree": 1, "disagree": 0}, "mean_difference": -2.4, "mean_absolute_difference_as_percent_of_the_mean_size": 4.8, "mean_absolute_difference_in_changes_between_members_as_percent_of_their_mean_size": 19.4}, "PBEsol against r²SCAN+rVV10": {"on_each_member's_sign": {"agree": 2, "disagree": 0}, "on_each_pair's_order": {"agree": 1, "disagree": 0}, "mean_difference": 0.45, "mean_absolute_difference_as_percent_of_the_mean_size": 0.9, "mean_absolute_difference_in_changes_between_members_as_percent_of_their_mean_size": 1.4}, "LDA against r²SCAN+rVV10": {"on_each_member's_sign": {"agree": 2, "disagree": 0}, "on_each_pair's_order": {"agree": 1, "disagree": 0}, "mean_difference": 3.3, "mean_absolute_difference_as_percent_of_the_mean_size": 6.6, "mean_absolute_difference_in_changes_between_members_as_percent_of_their_mean_size": 8.3}}}, {"quantity": "the polarisation that reverses across the cation planes, in μC/cm²", "methods_and_checks": ["DFT, from structures that the learned potential PET-MAD proposed. Each semilocal functional has its own relaxations, and any other method is a single point on those of r²SCAN+rVV10. The nearest checks against measurements follow, for r²SCAN+rVV10. The polarisation by the tetragonal route, against spontaneous ones inferred from Y-doped HfO2 films: 12% off on 3 values (mark 20%). This met our marks. That polarisation, against √3 times the remanent one of (111) HfO2 films with Ce, Y or Zr: 2.1 times as large on 5 values (mark 20%); the changes are 46% off; 2 of 2 go the right way. This missed our marks. A remanent value counts only the part of a film that is polar and switches."], "members": [{"member": "n = 0 (Hf32O64)", "r²SCAN+rVV10": 68.2, "r²SCAN": 69.3, "PBEsol": 67.7, "LDA": 67.4}, {"member": "n = 1 (Hf30Al2O63)", "r²SCAN+rVV10": 73.8, "r²SCAN": 75.6, "PBEsol": 73.4, "LDA": 72.7}, {"member": "n = 2 (Hf28Al4O62)", "r²SCAN+rVV10": 77.7, "r²SCAN": 79.1, "PBEsol": 76.8, "LDA": 76.3}], "agreement": {"margin": 0.3, "all methods": {"on_each_member's_sign": {"agree": 3, "disagree": 0}, "on_each_pair's_order": {"agree": 3, "disagree": 0}}, "r²SCAN against r²SCAN+rVV10": {"on_each_member's_sign": {"agree": 3, "disagree": 0}, "on_each_pair's_order": {"agree": 3, "disagree": 0}, "mean_difference": 1.43, "mean_absolute_difference_as_percent_of_the_mean_size": 2.0, "mean_absolute_difference_in_changes_between_members_as_percent_of_their_mean_size": 7.4}, "PBEsol against r²SCAN+rVV10": {"on_each_member's_sign": {"agree": 3, "disagree": 0}, "on_each_pair's_order": {"agree": 3, "disagree": 0}, "mean_difference": -0.6, "mean_absolute_difference_as_percent_of_the_mean_size": 0.8, "mean_absolute_difference_in_changes_between_members_as_percent_of_their_mean_size": 5.3}, "LDA against r²SCAN+rVV10": {"on_each_member's_sign": {"agree": 3, "disagree": 0}, "on_each_pair's_order": {"agree": 3, "disagree": 0}, "mean_difference": -1.1, "mean_absolute_difference_as_percent_of_the_mean_size": 1.5, "mean_absolute_difference_in_changes_between_members_as_percent_of_their_mean_size": 6.3}}}]}